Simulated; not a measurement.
{"formula": "CaNbO3", "space_group": "P-1", "property": "orbital make-up of the electronic states", "method": {"name": "r²SCAN, with Löwdin's projections of the states", "program": "our DFT code", "known_error": "In our tests on 61 crystals, our DFT code and VASP agreed within 0.05 eV on a centre and 1 point on a share nine times in ten, but another choice of orbitals often changes a share by 10 to 60% of itself, and typically moves a centre by 0.1 eV, or by 0.3 for an early metal's d and 0.7 for a metal's p."}, "notes": ["Our DFT code projects the states on free atoms' orbitals, made orthogonal by Löwdin's method, and our own script averages over energy, so counts and shares are approximate.", "A shell's centre is the mean energy of the middle 80% of its filled states, over all its element's atoms, and its marks are the means around their 10% and 90% points. Its count includes its share of the bonds, so a formally empty shell has one too.", "What a shell has below the lowest energy that is counted, as in the 2s bands of N, O and F, is left out, so its count can be short.", "Energies are from the valence-band top, and states are counted down to −12 eV. A shell may have gaps between its marks, so its centre is a mean and needn't be a level. Weight in a distant band can pull a mark far out, and the centre too.", "The shares of the highest filled and the lowest empty state are means over any states that are degenerate with them. Those within 0.3 eV can differ, since a flatter band nearby can outweigh that state.", "The rest of the states lies in shells that aren't named, such as most elements' outer s, or in no orbital, as between the atoms. Most metals' empty p shells aren't projected on, so their neighbours' counts and shares take in part of that weight.", "The empty d shell of Ca is projected on for the shares, and not for the counts.", "The d shell of Ca is wide enough to take in part of the neighbours' states, so its weight in the filled states can be too high."], "caution": "The crystal's structure or ground state is in some doubt; see the notes after the results.", "values": {"filled_shells": {"Nb 4d": {"electrons_per_atom": 2.9, "centre_eV": -4.66, "lower_mark_eV": -6.8, "upper_mark_eV": -0.2}, "O 2p": {"electrons_per_atom": 5.0, "centre_eV": -4.9, "lower_mark_eV": -6.6, "upper_mark_eV": -3.6}}, "shares_within_0.3_eV_of_the_valence_band_top_percent": {"Nb 4d": 77, "O 2p": 18, "Ca 3d": 3, "the rest": 3}, "shares_within_0.3_eV_of_the_conduction_band_bottom_percent": {"Nb 4d": 68, "O 2p": 23, "Ca 3d": 4, "the rest": 4}, "shares_of_the_highest_filled_state_percent": {"Nb 4d": 79, "O 2p": 18, "Ca 3d": 1, "the rest": 1}, "shares_of_the_lowest_empty_state_percent": {"Nb 4d": 69, "O 2p": 23, "Ca 3d": 6, "the rest": 2}}, "structure": {"cell": {"a": 5.276, "b": 5.359, "c": 5.933, "alpha": 67.49, "beta": 65.05, "gamma": 61.71}, "sites": [["Ca", "2i", 0.1395, 0.148, 0.0768], ["Nb", "2i", 0.3634, 0.3621, 0.4702], ["O", "2i", 0.0414, 0.484, 0.2752], ["O", "2i", 0.3052, 0.9265, 0.7113], ["O", "2i", 0.4588, 0.7213, 0.2429]], "relaxed_in": "r²SCAN", "starting_structure": "a calculated one from the Alexandria database"}, "ground_state": {"method": "r²SCAN", "program": "our DFT code", "energy_above_hull_meV_per_atom": 98, "magnetic_order": "none"}, "notes_on_the_results": {"notes": ["The remaining notes are on the crystal's structure and ground state.", "Another structure of this formula, one from the Materials Project in space group Pnma, lies 37 meV per atom below the crystal.", "At its size, the gap in r²SCAN is typically 20 to 40% too narrow, by our tests, and can be under half the real one."]}, "run_times": {"this_property": ["Our DFT code, r²SCAN single point with density of states, 2 runs (10 atoms, 294 k-points, 1,716-point k-mesh for the density of states): 33 to 37 s each on 16 vCPUs (AMD EPYC).", "Of these, the runs added for the analysis of the shells (methods run: r²SCAN) used 8.8 vCPU-minutes.", "Of these, the runs added for the analysis of the band edges (methods run: r²SCAN) used 9.9 vCPU-minutes.", "A calculation may also rest on runs that weren't added for it."]}}